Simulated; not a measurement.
{"formula": "Li4Ga3Si3O12Br", "space_group": "P-43n", "property": "lattice thermal conductivity", "of": {"temperature_K": 600}, "method": {"name": "the phonons' Boltzmann equation with three-phonon, four-phonon and isotope scattering, and wave-like tunnelling between branches, on forces from r²SCAN", "program": "The DFT code, phono3py 4.13 and FourPhonon 1.3, with our own scripts for the force constants", "known_error": "In our test of r²SCAN near 300 K on 44 crystals that are bonded in three dimensions, it lay typically 13% above single crystals' measured values and 50% above polycrystals', and one in ten was off by a factor of 2."}, "notes": ["The crystal is taken as perfectly ordered, and any mixing of its elements on one kind of site, as in a solid solution, would usually lower the conductivity, and greatly if their masses differ widely.", "The conductivity is a mean over directions, for the perfect lattice as it is at 0 K, whether or not that survives to this temperature.", "The force constants were fitted to the forces in 32 randomly displaced supercells, with Born charges found by perturbation theory with r²SCAN.", "The strongest bonds set the cubic forces' share, which says little of a loosely held atom.", "The carriers' medians are weighted by the heat that each mode carries, and that of the free path needn't be the product of the other two. These medians follow whichever modes still carry the heat, so more scattering can raise them.", "Branches are counted from the lowest at each wavevector.", "The phonons' mesh has 125 wavevectors, and a listed mode's share of the heat is that of all its equivalent wavevectors together. The modes nearest Γ also stand for the longer waves that the mesh misses, so their shares, and those of the lowest frequencies, depend on the mesh.", "Tunnelling between branches is in the conductivity, and is left out of the shares of the heat and of the medians.", "Wavevectors q are in the reciprocal axes of the conventional cell.", "The remaining notes are on the crystal's structure and ground state.", "The gap in r²SCAN is typically 20 to 30% too narrow, by our tests."], "values": {"conductivity_W_per_m_K": 3.3, "isotopically_pure_conductivity_W_per_m_K": 3.4, "conductivity_in_100_nm_grains_W_per_m_K": 2.3, "frequency_below_which_heat_is_carried_in_100_nm_grains_cm-1": {"50%": 55, "90%": 123}, "percent_of_heat_by_the_lowest_three_branches_in_100_nm_grains": 67, "lattice_thermal_diffusivity_mm2_per_s": 1.2, "isochoric_heat_capacity_MJ_per_m3_K": 2.7, "heat_carriers": {"median_free_path_nm": 40, "median_speed_km_per_s": 2.9, "median_lifetime_ps": 12, "percent_of_heat_capacity_that_carries_half_the_heat": 0.38}, "frequency_below_which_heat_is_carried_cm-1": {"50%": 40, "90%": 104}, "percent_of_heat_by_frequency_cm-1": {"0 to 40": 48, "40 to 60": 22, "60 to 80": 10, "80 to 100": 7, "100 to 120": 5, "120 to 140": 2, "140 to 160": 1, "over 160": 4}, "percent_of_heat_by_branch": {"1": 36, "2": 32, "3": 11, "4": 0, "5": 1, "6": 0, "7 to 138": 20}, "modes_that_carry_the_most_heat": [{"branch": 2, "at": "q = (1/5, 0, 0)", "equivalent_wavevectors": 6, "frequency_cm-1": 26, "speed_km_per_s": 3.3, "lifetime_ps": 55, "percent_of_heat": 12.9}, {"branch": 1, "at": "q = (1/5, 0, 0)", "equivalent_wavevectors": 6, "frequency_cm-1": 26, "speed_km_per_s": 3.3, "lifetime_ps": 55, "percent_of_heat": 12.9}, {"branch": 2, "at": "q = (1/5, 1/5, 0)", "equivalent_wavevectors": 12, "frequency_cm-1": 38, "speed_km_per_s": 3.1, "lifetime_ps": 23, "percent_of_heat": 7.7}, {"branch": 1, "at": "q = (1/5, 1/5, 0)", "equivalent_wavevectors": 12, "frequency_cm-1": 29, "speed_km_per_s": 2.5, "lifetime_ps": 29, "percent_of_heat": 6.7}, {"branch": 3, "at": "q = (1/5, 1/5, 0)", "equivalent_wavevectors": 12, "frequency_cm-1": 61, "speed_km_per_s": 4.8, "lifetime_ps": 6.2, "percent_of_heat": 5.1}, {"branch": 1, "at": "q = (2/5, 1/5, 0)", "equivalent_wavevectors": 24, "frequency_cm-1": 49, "speed_km_per_s": 2.8, "lifetime_ps": 12, "percent_of_heat": 5.1}, {"branch": 3, "at": "q = (1/5, 0, 0)", "equivalent_wavevectors": 6, "frequency_cm-1": 41, "speed_km_per_s": 5.1, "lifetime_ps": 8.9, "percent_of_heat": 4.9}, {"branch": 1, "at": "q = (1/5, 1/5, 1/5)", "equivalent_wavevectors": 8, "frequency_cm-1": 39, "speed_km_per_s": 2.7, "lifetime_ps": 25, "percent_of_heat": 3.9}], "heat_capacity_weighted_anharmonic_linewidth_percent_of_frequency": 3.8, "cubic_forces_at_classical_thermal_displacements_percent_of_harmonic": 21, "four_phonon_percent_of_heat_carrying_phonons_scattering": 13, "tunnelling_percent_of_conductivity": 16}, "structure": {"cell": {"a": 8.551}, "sites": [["Li", "8e", 0.1785, 0.1785, 0.1785], ["Ga", "6c", 0.25, 0.5, 0], ["Si", "6d", 0.25, 0, 0.5], ["O", "24i", 0.0967, 0.3725, 0.6464], ["Br", "2a", 0, 0, 0]], "relaxed_in": "r²SCAN", "starting_structure": "a calculated one from the Materials Project"}, "ground_state": {"method": "r²SCAN", "program": "dft", "energy_above_hull_meV_per_atom": 0, "magnetic_order": "none"}, "notes_on_the_results": {"notes": ["The conductivity would be 13% higher without four-phonon scattering, and unchanged in the relaxation-time approximation.", "Our own correction for the longest sound waves, which phono3py's mesh samples poorly, gives 18% of the conductivity.", "The grains' walls are taken to scatter every phonon. The conductivity in grains includes 0.54 W/(m K) of tunnelling, which was calculated again with the walls' scattering added to the modes' widths.", "Tunnelling isn't calculated again for the mean values without four-phonon scattering and with one isotope of each element, but is held at 0.54 W/(m K).", "By the fitted force constants, the lowest optical mode at Γ is 71 cm⁻¹, with 95% of its kinetic energy on Br; and the lowest mode of the waves that double the cell, at X, is 60 cm⁻¹, moving the atoms mostly across the wavevector, with 47% of its kinetic energy on Br, 22% on O and 19% on Ga. A mode can be low because its atoms are heavy, so these shares needn't show which atom is held most loosely.", "A separate calculation of its harmonic spectrum, by frozen waves, found no imaginary mode at its own wavevectors."]}, "run_times": {"this_property": ["Drawing of randomly displaced supercells: 4 s on 4 vCPUs (AMD EPYC).", "r²SCAN single point, 36 runs: from 8 s (138 atoms, 1 k-point) to 51 s (230 atoms, 4 k-points) on 16 vCPUs, summing to 13 min.", "r²SCAN DFPT permittivity and Born charges with their ground state (46 atoms, 3×3×3 k-mesh, further k-points of its own for the field's response): 35 s on 16 vCPUs (AMD EPYC).", "phono3py and FourPhonon, phonon Boltzmann transport with three-phonon scattering and randomly sampled four-phonon processes, after a fit of force constants to given forces (46 atoms, 125 three-phonon q-points): 4.2 min on 16 vCPUs (Intel Xeon).", "Together these used 4.8 vCPU-hours."]}}